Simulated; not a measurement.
{"property": "capture of carriers at a defect's level", "host": "α-Al₂O₃", "formula": "Al2O3", "space_group": "R-3c", "defect": "Cr on a site of Al", "symbol": "Cr_Al", "level": "(+2/+1)", "series": ["Capture at the levels of Cr_Al in α-Al₂O₃", "Capture at the (+2/+1) level of Cr_Al in α-Al₂O₃, alone and with a neighbouring defect", "Capture at the (+2/+1) level of defects on a site of Al in α-Al₂O₃", "Capture at the (+2/+1) level of Cr on a cation's site, in several hosts"], "method": "Every value is calculated by DFT, and not measured, in our plane-wave PAW DFT code. Each is under its method's name: the screened hybrid HSE06; DD-r²SCAN, which is r²SCAN with a share of 1/ε∞ = 0.322 of unscreened exact exchange; the middle-range hybrid HISS; or plain r²SCAN, whose gap is too narrow. The cell has 190 sites, on r²SCAN's lattice, with one mean-value k-point and smooth cutoffs centred on 510 eV (HSE06 and HISS) and 540 eV (DD-r²SCAN and r²SCAN). Each charge's start came from a search of many sites, shapes and spins in r²SCAN and HSE06. HSE06 relaxed those starts. To find two states that a downhill path joins, one charge's structure is then given the other charge and relaxed. Each method relaxed both states at those spins, and followed each along the line through the minima, with closed shells kept unpolarised. Lower electronic states were searched for at both minima's structures, and not at the other points. The points take a looser SCF tolerance than the default, which moved a test's energy by under 0.2 meV. Where the carrier leaves its orbital on the defect, the difference of the two curves is extended as a straight line. Levels have Kumagai and Oba's correction (Phys. Rev. B 89, 195205), and count from that method's own band edges. The ions beyond the cell are added, as a second vibration that a point charge displaces, to the relaxation energies, Huang–Rhys factors, light, barriers and cross-sections. Cross-sections follow Alkauskas, Yan and Van de Walle (Phys. Rev. B 90, 075202), on each method's anharmonic curves. All take HSE06's electron–phonon coupling with the bands within 26 meV of the edge, uncorrected for the cell's charge, and a point charge's Sommerfeld factor at HSE06's harmonic mean mass. That analysis is by our own code. There is no spin–orbit coupling, dispersion term, vibrational entropy or narrowing of the gap by vibrations.", "lab_check": {"result": "This kind missed most of the marks that were set before it was compared with measurements. Only its levels passed. The figures are HSE06's, mostly for Si, Ge and GaN, and no gate oxide or silicon nitride was checked.", "levels": "Passed in HSE06 and DD-r²SCAN, and missed in the other two. 55 of 57 were found, and missed by 0.13 eV on average (10% of the gap), and by up to 0.67. DD-r²SCAN's missed by 0.13, HISS's by 0.18 and r²SCAN's by 0.28. Differences within a host missed by 0.14 eV, which is 90% of their mean size, though those over 0.2 eV had the right sign in 93% of pairs. The only three in oxides (Ga₂O₃ and ZnO) were all about 0.4 eV too shallow (34 to 71% of their depth). HSE06's gaps of GaN and AlN are 8% too narrow, and the other hybrids' 5 to 16% too wide. Oxides' gaps may be further off.", "relaxation_energies": "Missed. 20 were too large by 0.17 eV on average (53% of the measured mean), as an offset and not a factor, and the other hybrids' were larger still. In GaN about 0.07 eV of that comes from how the measured ones are defined. Changes within a host were good to 28%, and those over 0.1 eV had the right sign in 96% of pairs. Ten phonon energies were 37% too low, largely as they leave out the ions beyond the cell.", "light": "Missed. All 16 energies were too low, by 0.45 eV on average (17%; DD-r²SCAN's missed by 12% and HISS's by 11%) and by up to 1.3 in ZnO, though changes over 0.2 eV within a host all had the right sign. Ten widths in GaN were within 11% on average, but their order was unreliable.", "cross_sections": "Missed badly. 30 of 44 got a value. The 16 that release under three times their relaxation energy were off by a median factor of 10, and by up to 10⁵. The other 14 were off by a median factor of about 6,000, and by up to 10¹⁰ or more, nearly all too low, as were all 7 at attractive centres.", "barriers": "Missed. The cross-sections' own had a value for only 11, which missed by 0.02 eV on average, or as much as their size. Of the 16 classical barriers on the curves, 8 were under 0.1 eV, and the rest were 0.12 to 2.3 eV. So a high barrier or a small cross-section here doesn't show that the real capture is slow."}, "known_error": "A random sample, of 69 levels of 25 defects, was repeated in HSE06 in a cell about twice as large, at one k-point. In gaps over 2 eV the levels moved by 0.3% of the gap on average, the relaxation energies by 1.5% of their mean and the barriers by 5% of theirs. In narrower gaps those were 1.3%, 7% and 27%, the last mostly in a few cases. Cross-sections typically moved under twofold, but at worst by over 10⁵ (in Ge). By the later, fuller set of those repeats, about one in nine distances between the minima, and one in seven Huang–Rhys factors, moved by 10% or more. Searching 26 crossings in all coordinates changed their barriers by about 20% of their mean, and lowered 5 by over 0.1 eV. In a small cell, VASP's HSE06 repeated 172 sums of the two relaxation energies to 0.3% of their mean in the wider gaps, and to 0.5% in the narrower. In one more it ended in another electronic state, and was 55% higher. A barrier that rests on an extended curve is rough. Searching 47 defects again, with three times the random moves, found a state that was over 0.1 eV lower at 5 of their 154 stable charges (3%), all in oxides.", "definitions": "Q is the mass-weighted distance along the straight line from the higher charge's minimum (x = 0) to the lower's (x = 1). A charge's relaxation energy is its energy at the other's structure above its own minimum. Its phonon energy is from the cell's curvature along Q about that minimum, and its Huang–Rhys factor counts the phonons in its relaxation. A barrier on the curves is the least classical energy at which the two states meet, with the carrier at its band's edge. Tunnelling or a crossing off the line can make a real activation energy far lower, and a repulsive centre's field adds to it. Marcus's is (released − λ)²/4λ, for the mean relaxation energy λ, where the two are within twofold. A capture is inverted if it releases more than the final charge's relaxation energy. Light's energies are vertical ones, between the level and that band's edge. They're given where they lie in the gap and both charges keep the carrier on the defect, and don't show that it glows. A width is at half height, for a Gaussian. It takes one vibration along the line for all those in the cell, and so is narrower than they would give wherever soft and stiff ones both take part. A cross-section is for direct capture by many phonons alone, into one final structure, and is the coefficient over √(3kT/m), with the density-of-states mass. It leaves out capture through excited or hydrogen-like states, other vibrations, Auger capture and light, so a real one can be far larger. The carrier is taken to be in its band, though many oxides trap holes by themselves. A host's atom between the sites, with an empty site beside it, has sometimes just swung aside by about 1 Å, with its bonds whole. A small v is a vacancy.", "notes_with_values_in_HSE06_unless_they_name_another_method": ["Some of these results are doubtful; see the notes after them."], "band_gap_eV": {"HSE06": 8.11, "DD-r²SCAN": 10.15, "HISS": 9.45, "r²SCAN": 7.15}, "level_above_valence_band_eV": {"HSE06": 0.22, "DD-r²SCAN": 0.58, "HISS": 0.26, "r²SCAN": 0.02}, "distance_between_the_minima_u½Å": {"HSE06": 1.31, "DD-r²SCAN": 1.41, "HISS": 1.43, "r²SCAN": 1.08}, "longest_move_of_an_atom_Å": {"HSE06": 0.16, "DD-r²SCAN": 0.17, "HISS": 0.17, "r²SCAN": 0.13}, "part_of_each_relaxation_energy_from_ions_beyond_the_cell_eV": 0.39, "states": [{"charge": 2, "net_spin_μB": 1, "structure_in_HSE06": "One Cr lies on a 6-fold site of Al, with 6 O at 1.67 to 1.98 Å.", "relaxation_is_a_rough_one_from_an_extended_curve_in": "r²SCAN", "relaxation_energy_eV": {"HSE06": 1.08, "DD-r²SCAN": 1.13, "HISS": 1.25, "r²SCAN": 0.83}, "phonon_energy_meV": {"HSE06": 64, "DD-r²SCAN": 65, "HISS": 66, "r²SCAN": 62}, "Huang_Rhys_factor": {"HSE06": 14.0, "DD-r²SCAN": 15.0, "HISS": 17.0, "r²SCAN": 11.0}}, {"charge": 1, "net_spin_μB": 2, "structure_in_HSE06": "One Cr lies on a 6-fold site of Al, with 6 O at 1.85 to 1.96 Å.", "relaxation_energy_eV": {"HSE06": 1.23, "DD-r²SCAN": 1.36, "HISS": 1.39, "r²SCAN": 1.02}, "phonon_energy_meV": {"HSE06": 63, "DD-r²SCAN": 62, "HISS": 62, "r²SCAN": 66}, "Huang_Rhys_factor": {"HSE06": 17.0, "DD-r²SCAN": 19.0, "HISS": 20.0, "r²SCAN": 13.0}}], "electron_capture": {"reaction": "Cr_Al(+2) + e⁻ → Cr_Al(+1)", "centre": "attractive", "energy_released_eV": {"HSE06": 7.9, "DD-r²SCAN": 9.57, "HISS": 9.18, "r²SCAN": 7.13}, "barrier_on_the_curves_eV": {"HSE06": "over 2.5", "DD-r²SCAN": "over 2.5", "HISS": "over 2.5", "r²SCAN": "over 2.5"}, "Marcus's_barrier_eV": {"HSE06": "over 2.5", "DD-r²SCAN": "over 2.5", "HISS": "over 2.5", "r²SCAN": "over 2.5"}, "emitted_light_eV": {"HSE06": 6.66, "DD-r²SCAN": 8.2, "HISS": 7.79, "r²SCAN": 6.11}, "its_width_at_0_K_eV": {"HSE06": 0.75, "DD-r²SCAN": 0.79, "HISS": 0.79, "r²SCAN": 0.71}, "doubts_on_the_cross_section": "In HSE06 the capture releases over three times its relaxation energy, where one vibration gives far too little, and other routes usually take over. An attractive centre often captures much faster through its hydrogen-like states.", "direct_multiphonon_cross_section_at_300_K_cm²": {"HSE06": "under 1e-24", "DD-r²SCAN": "under 1e-24", "HISS": "under 1e-24", "r²SCAN": "under 1e-24"}, "in_HSE06": {"coupling_eV_per_u½Å": 0.0045, "coupling_taken_at": "Cr_Al(+2)", "Sommerfeld_factor_at_300_K": 20.0}}, "hole_capture": {"reaction": "Cr_Al(+1) + h⁺ → Cr_Al(+2)", "centre": "repulsive", "energy_released_eV": {"HSE06": 0.22, "DD-r²SCAN": 0.58, "HISS": 0.26, "r²SCAN": 0.02}, "barrier_on_the_curves_eV": {"DD-r²SCAN": 0.09}, "Marcus's_barrier_eV": {"HSE06": 0.19, "DD-r²SCAN": 0.09, "HISS": 0.21, "r²SCAN": 0.22}, "absorbed_light_that_frees_the_carrier_eV": {"HSE06": 1.45, "DD-r²SCAN": 1.94, "HISS": 1.65, "r²SCAN": 1.04}, "direct_multiphonon_cross_section_at_300_K_cm²": {"HSE06": 2.9e-22, "DD-r²SCAN": 1.1e-20, "HISS": 1.6e-22, "r²SCAN": 5.8e-23}, "its_range_among_the_hybrids_in_decades": 1.8, "in_HSE06": {"coupling_eV_per_u½Å": 0.005, "coupling_taken_at": "Cr_Al(+2)", "Sommerfeld_factor_at_300_K": 0.0013, "coefficient_at_300_K_cm³_per_s": 2.3e-15, "cross_section_cm²": {"150 K": 1.3e-23, "450 K": 2.1e-21}, "its_activation_energy_near_300_K_eV": 0.13}}, "agreement_between_methods": {"the_level_lies": {"in the gap's lower half": "HSE06, DD-r²SCAN, HISS and r²SCAN"}, "the_lower_barrier_on_the_curves_is": {"the hole's": "HSE06, DD-r²SCAN, HISS and r²SCAN"}, "the_electron's_capture_is": {"inverted": "HSE06, DD-r²SCAN, HISS and r²SCAN"}, "the_hole's_capture_is": {"not inverted": "HSE06, DD-r²SCAN, HISS and r²SCAN"}, "range_of_λ_among_the_hybrids_as_percent_of_its_mean": 13}, "atoms_in_HSE06": {"orbital_that_takes_the_carrier": "By Löwdin's projections at x = 0.5 and one k-point, which can make like atoms differ, it has 62% on Cr1 (mostly d), 10% on O1 (mostly p) and 8% on O2 (mostly p), and 1% on the half of the atoms that is furthest from the defect.", "bonds_and_near_distances_that_change_most_Å_from_+2_to_+1": ["O1–Al4 2.232 → 2.028", "O1–Cr1 1.671 → 1.849", "Al1–O1 2.165 → 2.018", "O2–Al3 2.164 → 2.027", "Al2–O1 1.994 → 1.884", "O2–Cr1 1.778 → 1.848"], "columns": "atom | place at x = 0, in Å from the defect's middle | move to x = 1, in Å | moments at x = 0 and 1, in μB | Bader charges likewise", "nearest_atoms": ["Cr1 | 0.00 0.00 0.00 | 0.01 0.04 -0.01 | 1.08 1.86 | 2.28 2.17", "O1 | -0.76 -1.25 0.80 | -0.12 -0.08 0.04 | -0.09 0.02 | -1.18 -1.49", "O2 | 1.60 -0.01 0.78 | 0.04 -0.04 0.06 | 0.00 0.02 | -1.34 -1.49", "O3 | -0.71 1.46 0.83 | -0.03 0.04 0.02 | 0.04 0.02 | -1.41 -1.49", "O4 | 0.76 -1.20 -1.31 | -0.01 -0.02 -0.01 | 0.00 0.01 | -1.51 -1.57", "O5 | -1.45 0.02 -1.32 | 0.00 0.00 0.00 | 0.01 0.01 | -1.54 -1.56", "O6 | 0.70 1.29 -1.33 | 0.02 0.01 0.01 | -0.01 0.01 | -1.55 -1.57", "Al1 | -2.47 -1.34 -0.53 | 0.06 -0.01 0.05 | 0.00 0.01 | 2.59 2.59", "Al2 | 0.07 -2.79 1.76 | -0.05 0.05 -0.05 | 0.00 0.01 | 2.59 2.59", "Al3 | 2.43 -1.38 2.23 | -0.03 0.03 -0.03 | 0.00 0.00 | 2.59 2.59", "Al4 | -2.46 -1.34 2.25 | 0.06 0.01 -0.05 | 0.00 0.00 | 2.58 2.59"]}, "curves_in_HSE06": {"columns": "x | Q in u½Å | the cell's energy in eV above its own minimum, of Cr_Al(+2) | of Cr_Al(+1). Brackets mark a point that the curve leaves out, as one charge's electrons are changing their state there or before it, and a dash one that wasn't obtained.", "points": ["-1.51 | -1.97 | 2.637 | 6.572", "-1.16 | -1.51 | 1.432 | 4.573", "-0.80 | -1.04 | 0.630 | 3.003", "-0.42 | -0.55 | 0.164 | 1.785", "0.00 | 0.00 | 0.000 | 0.838", "0.25 | 0.33 | 0.050 | 0.460", "0.50 | 0.65 | 0.190 | 0.201", "0.75 | 0.98 | 0.407 | 0.050", "1.00 | 1.31 | 0.684 | 0.000", "1.42 | 1.85 | (0.781) | 0.142", "1.86 | 2.42 | – | 0.616", "2.27 | 2.96 | – | 1.420", "2.69 | 3.50 | – | 2.622"]}, "host_crystal": {"primitive_cell_Å": ["-4.7596 0.0000 0.0000", "2.3798 -4.1219 0.0000", "-2.3798 1.3740 4.3321"], "supercell_matrix": [[-2, -3, -1], [0, 2, -1], [3, 0, -1]], "nearest_image_Å": 12.7, "means_over_directions_in_r²SCAN": {"optical_permittivity": 3.1, "static_permittivity": 10.1, "mean_longitudinal_optical_phonon_meV": 108}, "masses_of_one_band_and_valley_in_HSE06": {"electron": {"density_of_states": 0.38, "harmonic_mean": 0.38}, "hole": {"density_of_states": 2.1, "harmonic_mean": 0.9}}}, "notes_on_the_results": {"notes_with_values_in_HSE06_unless_they_name_another_method": ["In DD-r²SCAN the carrier changes its orbital on the defect between the minima. The curves keep to one orbital, so barriers beyond that change are less sure."]}, "run_times": ["HSE06 relaxation and search for lower electronic states in our DFT code, 3 runs (190 atoms): 26 to 42 s each on one H200.", "HSE06 in our DFT code: both charges' relaxations, the points of both curves, and the searches for lower electronic states (190 atoms): 245 s on one H200.", "HSE06 relaxation of the perfect supercell, and band edges in the primitive cell, in our DFT code (190 atoms): 22 s on one H200.", "HSE06 electron–phonon couplings with the band edges in our DFT code (190 atoms): 77 s on one H200.", "DD-r²SCAN in our DFT code: both charges' relaxations, the points of both curves, and the searches for lower electronic states (190 atoms): 400 s on one H200.", "DD-r²SCAN relaxation of the perfect supercell, and band edges in the primitive cell, in our DFT code (190 atoms): 14 s on one H200.", "HISS in our DFT code: both charges' relaxations, the points of both curves, and the searches for lower electronic states (190 atoms): 289 s on one H200.", "HISS relaxation of the perfect supercell, and band edges in the primitive cell, in our DFT code (190 atoms): 28 s on one H200.", "r²SCAN in our DFT code: both charges' relaxations, the points of both curves, and the searches for lower electronic states (190 atoms): 942 s on 32 vCPUs (Intel Xeon).", "r²SCAN relaxation of the perfect supercell, and band edges in the primitive cell, in our DFT code (190 atoms): 12 s on 32 vCPUs (AMD EPYC)."]}